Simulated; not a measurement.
{"formula": "K2Cu2PaTe4", "space_group": "C2/m", "property": "effective masses", "method": {"name": "r²SCAN+rVV10 without spin–orbit coupling or phonons, as the bare bands' conductivity masses, averaged over each edge's carriers at 300 K", "program": "The DFT code and BoltzTraP2 26.3.1", "known_error": "We have no test on magnets or on bands as narrow as its holes', whose masses depend strongly on the functional, and whose real carriers often hop as small polarons."}, "notes": ["A carrier's mass is the harmonic mean over directions.", "The distance to the next band is the least at one k-point, among the states within 0.1 eV of the edge.", "The masses are averaged over magnetic domains.", "The moments are held in their order, which a real crystal may have lost at 300 K. Another order, even of nearly the same energy, can halve or double a heavy mass.", "Values are capped at 50 mₑ. A heavier mass is only rough, and the interpolation's noise can make it far too light.", "In reality an actinide's 5f bands are much changed by spin–orbit coupling and by correlation, which are left out, so the figures for any edge that is made of them are only a rough guide.", "The remaining notes are on the crystal's structure and ground state.", "Few compounds of Pa have been made, so a missing competing phase is likelier than usual.", "A partly filled 5f shell has several states in r²SCAN, and a calculation can end in one that is up to 0.1 eV per atom above the lowest, with another gap and another ranking of the magnetic orders.", "With moments on an open 5f shell, the gap in r²SCAN+rVV10 was typically one to two thirds of HSE06's in our tests, both without spin–orbit coupling, which may narrow them.", "With spin–orbit coupling a gap in r²SCAN+rVV10 is usually too narrow, so it needn't be nearer the real one than the gap without.", "r²SCAN+rVV10 can choose the wrong magnetic order, or give one to a crystal that really has none."], "caution": "Some of these results are doubtful; see the notes after them.", "values": {"electron_mass_mₑ": 1.1, "electron_masses_by_direction_mₑ": {"at 3° from c": 0.61, "along b": 1.1, "at 3° from the normal to the bc plane": 6.2}, "electron_density_of_states_mass_mₑ": 1.3, "effective_density_of_conduction_states_at_300_K_per_cm3": 3.6e+19, "distance_to_the_next_conduction_band_of_its_spin_eV": 0.32, "hole_mass_mₑ": "over 50", "hole_masses_by_direction_mₑ": {"along b": "over 50", "at 7° from a": "over 50", "at 7° from the normal to the ab plane": "over 50"}, "hole_density_of_states_mass_mₑ": 21, "effective_density_of_valence_states_at_300_K_per_cm3": 2.3e+21, "distance_to_the_next_valence_band_of_its_spin_eV": 0.18}, "structure": {"cell": {"a": 15.817, "b": 4.349, "c": 8.34, "beta": 109.79}, "sites": [["K", "4i", 0.1363, 0, 0.5616], ["Cu", "4i", 0.318, 0, 0.0071], ["Pa", "2a", 0, 0, 0], ["Te", "4i", 0.204, 0, 0.1845], ["Te", "4i", 0.4779, 0, 0.2455]], "relaxed_in": "r²SCAN+rVV10", "starting_structure": "a calculated one from the Alexandria database"}, "ground_state": {"method": "r²SCAN+rVV10", "program": "dft", "energy_above_hull_meV_per_atom": 3, "magnetic_order": "antiferromagnetic"}, "notes_on_the_results": {"notes": ["Holes: 50 mₑ along b, 120 at 7° from a and 660 at 7° from the normal to the ab plane, with a harmonic mean of 100. Their density-of-states mass, with all bands and valleys, is 20.6 mₑ. At the edge's own wavevector, the next band of its spin lies 0.72 eV lower. Among the states within 0.1 eV of the edge, that vertical distance falls to about 0.18 eV.", "The gap of these bands, 0.53 eV, is well under HSE06's, 1.05, so their edges may be other states than the real ones, or have other shapes.", "The magnetic cell is twice as large as the crystal's primitive cell. That folds the bands, so the next band can be the same one, brought from another wavevector.", "The remaining notes are on the crystal's structure and ground state.", "The ground state's moments on protactinium are the spins alone, without the orbital moments that spin–orbit coupling brings. The real moments on protactinium, and their order, may be quite different, or they may vanish.", "In its magnetic order, a distortion shifts atoms by up to 0.02 Å, which is averaged out in the structure that is given.", "The ground state's band edges weren't searched for again with spin–orbit coupling, so its gap with that may be too wide."]}, "run_times": {"this_property": ["r²SCAN+rVV10 single point with band energies, 6 runs (18 atoms, 240 k-points, spin-polarised): from 1.9 min (bands at 1 k-point) to 5.6 min (bands at 320 k-points) on 16 vCPUs (Intel Xeon), summing to 21 min.", "BoltzTraP2, band interpolation and Boltzmann transport (18 atoms, 12 bands, 576 irreducible k-points): 7 s on 4 vCPUs (AMD EPYC).", "Together these used 5.5 vCPU-hours."]}}